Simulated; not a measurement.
{"formula": "Ag4HfF10", "space_group": "I4/m", "property": "magnetic moments under pressure", "method": {"name": "r²SCAN, from cells of slightly less and more volume with the shape and atoms relaxed, at 0 K", "program": "dft", "known_error": "In our tests of r²SCAN on three strongly magnetic metals, the net moment's fall with pressure was within 12% of the measured one in two of them, but three times too small in YFe₂, and in 29 crystals whose d ln m/d ln V was 1 or more, another meta-GGA found no magnetic order in half, and typically differed by a factor of two in the rest."}, "notes": ["The values leave out spin–orbit coupling.", "The remaining notes are on the crystal's structure and ground state.", "Without a U, r²SCAN can turn an insulating oxide or halide with moments into a metal.", "r²SCAN can give a metal moments that are too large, or that the real one lacks, and can choose the wrong order."], "caution": "The crystal's structure or ground state is in some doubt; see the notes after the results.", "values": {"log_moment_slope_with_log_volume": 0.11, "hydrostatic_bulk_modulus_GPa": 88.4}, "structure": {"cell": {"a": 8.612, "c": 5.404}, "sites": [["Ag", "8h", 0.1968, 0.4114, 0], ["Hf", "2a", 0, 0, 0], ["F", "4d", 0, 0.5, 0.25], ["F", "16i", 0.1146, 0.1649, 0.2274]], "relaxed_in": "r²SCAN", "starting_structure": "a calculated one from the Alexandria database"}, "ground_state": {"method": "r²SCAN", "program": "dft", "energy_above_hull_meV_per_atom": 45, "magnetic_order": "ferromagnetic", "kind_of_order_is_decided_in_this_method": false}, "notes_on_the_results": {"notes": ["With 2% less and more volume (steps of 0.02 in ln V), and the shape and atoms relaxed, in the same magnetic order, the pressure changes by +1.87 and −1.66 GPa, which is a bulk modulus of 88.4 GPa. Each 1% of volume changes a by 0.35% and c by 0.29%.", "The integral of the spin density's size, which is 0.14 μB per atom, changes by −0.21% when squeezed and by +0.22% when stretched, so d ln m/d ln V is 0.11. The net moment doesn't change.", "The remaining notes are on the crystal's structure and ground state.", "The magnetic order is undecided, since the lowest states are too close to rank with confidence.", "The ground state's Fermi level lies about 0.2 eV below a gap of about 2.6 eV, with 2 holes between them for every 15 atoms."]}, "run_times": {"this_property": ["r²SCAN relaxation in a fixed cell, 5 runs (15 atoms, 500 k-points, spin-polarised): from 17 s (1 step) to 37 s (4 steps) on 16 vCPUs, summing to 2.5 min."]}}